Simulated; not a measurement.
{"formula": "BaMg4Ag4", "space_group": "I4/m", "property": "plasma frequency and Fermi velocity", "method": {"name": "r²SCAN", "program": "The DFT code and BoltzTraP2 26.3.1", "known_error": "In our tests on 28 metals, its plasma frequencies missed the measured ones by 13% in the median and were mostly too high, most of all in the magnets Fe and FeSn, at 1.7 and 2.6 times the measured."}, "notes": ["BoltzTraP2 interpolated the bands from 348 irreducible k-points. The sums over the Fermi surface are at 300 K, without spin–orbit coupling. The plasma frequency is Drude's, unscreened. All electrons are taken to have one mean free path λ, which isn't calculated. Correlations that make electrons heavier are left out."], "values": {"plasma_frequency_eV": 4.86, "rms_fermi_velocity_1e5_m_per_s": 7.12, "resistivity_times_mean_free_path_1e-16_ohm_m2": 16.3, "lowest_plasma_frequency_eV": 4.41, "highest_plasma_frequency_eV": 5.67, "resistivity_times_mean_free_path_along_best_axis_1e-16_ohm_m2": 13.0, "resistivity_times_mean_free_path_along_worst_axis_1e-16_ohm_m2": 18.8}, "structure": {"cell": {"a": 9.552, "c": 4.937}, "sites": [["Ba", "2a", 0, 0, 0], ["Mg", "8h", 0.1162, 0.4015, 0], ["Ag", "8h", 0.2012, 0.6837, 0]], "relaxed_in": "r²SCAN", "starting_structure": "a calculated one from the Alexandria database"}, "ground_state": {"method": "r²SCAN", "program": "dft", "energy_above_hull_meV_per_atom": 80, "magnetic_order": "none"}, "notes_on_the_results": {"notes": ["The plasma frequency is 4.41 eV in the ab plane and 5.67 along c, with a root mean square of 4.86. On their own k-mesh, these sums have 0.45 states per eV and atom at the Fermi level.", "The resistivity times λ is 18.8 × 10⁻¹⁶ Ω m² in the ab plane and 13.0 along c, with a harmonic mean of 16.3."]}, "run_times": {"this_property": ["r²SCAN single point with band energies (9 atoms, 192 k-points, bands at 50 k-points): 26 s on 4 vCPUs (Intel Xeon).", "r²SCAN single point with band energies, 4 runs (9 atoms, 192 k-points): from 7 s (bands at 348 k-points) to 13 s (bands at 320 k-points) on 16 vCPUs (AMD EPYC), summing to 36 s.", "BoltzTraP2, band interpolation and Boltzmann transport, 3 runs (9 atoms, 5 bands): from 8 s (50 irreducible k-points) to 11 s (348 irreducible k-points) on 4 vCPUs, summing to 30 s.", "Together these used 13 vCPU-minutes."]}}